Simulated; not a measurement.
{"property": "core-level binding energies and their shifts (XPS)", "surface": "β-Si₃N₄(0001) with 6.0 NH₂ and 6.0 NH per nm²", "species": "What this step leaves on the surface.", "step": "First ligand exchange, on β-Si₃N₄(0001) with 6.0 NH₂ and 6.0 NH per nm²: SiMe₃Cl binds at N–H and loses Cl as HCl", "equation": "N–H* + SiMe₃Cl → N–SiMe₃* + HCl", "notation": "A star marks what is bound to the surface. Me is methyl.", "molecules": ["SiMe₃Cl, chlorotrimethylsilane", "HCl, hydrogen chloride"], "structure_from": "r²SCAN+rVV10 in our DFT code relaxed it, after a search with a learned potential. In that functional the step's energy is +0.34 eV, where a negative one is downhill. That doesn't show that the step occurs, and the product may have lower forms.", "series": ["Core levels after a step on several surfaces: SiMe₃Cl binds at X–H and loses Cl as HCl, changing the surface", "Core levels after a step on β-Si₃N₄(0001) with 6.0 NH₂ and 6.0 NH per nm²: SiMe₃L binds at N–H and loses L as HL, changing the ligand L", "Core levels after a step on β-Si₃N₄(0001) with 6.0 NH₂ and 6.0 NH per nm²: a precursor of Si binds at N–H and loses Cl as HCl, changing the rest of the precursor", "Core levels after a step on β-Si₃N₄(0001) with 6.0 NH₂ and 6.0 NH per nm²: SiMe₃Cl binds at N–H and loses L as HL, changing which ligand L reacts"], "slab": "The slab was cut from the bulk crystal, with five atomic planes. Its lowest layers are held at the bulk's places, and their cut bonds are capped with H. Its top was annealed with the learned potential PET-MAD-S 1.6, and r²SCAN+rVV10 then chose among several forms. Here its cell has 46 Si, 69 N, 53 H and 3 C in all, on 1.50 nm², which makes 0.67 of the added species per nm². The crystal's own narrow channels run straight through the slab, to its held back.", "definition": "A binding energy is the energy that takes one electron out of that atom's core shell, with the other electrons relaxed and the nuclei held, as in the main line of an X-ray photoelectron spectrum (XPS). It counts from the clean face's vacuum level, with the substrate's own lines held where they are on the clean face, as spectra are aligned in practice. A measured spectrum counts from the sample's Fermi level, and so lies several eV lower, so it's the distances between the lines here, the substrate's included, that compare with one. A shift is this line less the other, so that a positive one is a higher binding energy. Its initial-state part is the change in the depth of the shell's Kohn–Sham level without a hole, and its final-state part is the rest, which is negative where the hole is better screened. Satellites, multiplets and vibrations are left out.", "method": "Plane-wave PAW DFT in VASP 6.6.1, in r²SCAN, HSE06 and PBEsol, all on that one structure, with a cutoff of 450 eV, real-space projectors, Gaussian smearing of 0.05 eV, the Γ point, and the Coulomb kernel cut off across the vacuum. The PAW files are Si_GW, N_GW, H and C. Each energy is the difference of two self-consistent total energies, with and without the hole (ΔSCF). The hole is spherical and has no spin, and the rest of the core is frozen. The runs have no spin. The electron leaves the slab. Our own classical correction turns the thin slab, with a hole in every cell, into a thick solid with one hole. It treats the hole as a charge in a layered dielectric (after Komsa and Pasquarello, Phys. Rev. Lett. 110, 095505, 2013), whose permittivity is the slab's own answer to a field in r²SCAN. With a hole the bands' fillings are held, with few or no empty bands, so VASP's warnings of too few bands and of their order are expected. The energy is minimised until a step gains under 3 meV, or for at most 16 steps (twice, if those still gain over 30), in PBEsol from the ground state's orbitals, and then in each other functional from the last one's. That aims at the state which grows out of the ground state, though where the hole pulls an empty level down, electrons can drift into it. Charges are Bader's, from critic2, and count the hole's own. They're only a rough guide to a shift, since a hole makes its atom's basin swell, and the border between two atoms of one element moves easily. So a species' gain of Bader electrons overstates what the hole draws from the slab, most of all where its atom is bonded to the surface. A bond here is a distance within about 0.4 Å of the sum of two covalent radii. For H that is 0.3 Å, so a line's fragment may be named without an H that bridges to the surface.", "scale": "The calculation gives only differences, so each functional is made to match one measured line of each element, which no shift depends on: Si 2p3/2 at 107.1 eV in SiH4 gas (our estimate from the 107.3 eV that Ozaki et al., 2016 give for Si 2p, which we take for the doublet's centre); C 1s at 290.84 eV in CH4 gas (as given by Wang and Chong, 2025); N 1s at 405.52 eV in NH3 gas (as given by Jana and Herbert, 2023).", "known_errors": "Our lab check was on OH, water and small molecules on oxides, half of them on TiO₂. r²SCAN missed 14 measured shifts between two lines of one element in one sample by 0.30 eV on average, or 11% of their mean size (HSE06 by 0.31 eV and PBEsol by 0.29 eV), and by 1.1 at most, and had the right sign in 14 of the 14 of 0.2 eV or more. It missed 4 distances between lines of unlike elements by 0.34 eV on average, or 0.16% (HSE06 by 0.26 eV and PBEsol by 0.53 eV), and by 0.5 at most. That met our own marks. It had no case like this one, with such a species on this sort of substrate, so these values' errors may be larger. On the molecules by which we chose the PAW files, r²SCAN's shifts differed on average from those of all-electron PySCF, whose whole core relaxes, by 0.18 eV for Si (7%; 6 molecules; 0.11 eV in the final-state part alone), 0.05 eV for C (1%; 10 molecules; 0.03 eV in the final-state part alone) and 0.04 eV for N (1%; 8 molecules; 0.02 eV in the final-state part alone). In tests on a few insulators and semiconductors, a line moved by 0.03 eV on average and 0.16 at most with the holes twice as far apart, at the same coverage (21 holes, in PBEsol); by 0.03 eV on average and 0.10 at most with a thicker slab (9 holes, in PBEsol); by 0.01 eV on average and 0.08 at most with a finer k-mesh (15 holes, in PBEsol); by 0.03 eV on average and 0.13 at most with a cutoff of 600 eV and exact projectors (9 holes, in r²SCAN). Between our thin slabs of one compound, the distance of the substrate's own lines from each other varies by up to about 0.4 eV (0.7 in SrTiO₃). No shift of a surface species from a free molecule was checked against measurements, and such a one also has the error of the face's vacuum level. The lines are for this coverage, and include the field of the species in the other cells. In three PBEsol tests outside metals, a quarter of the coverage moved a line by 0.14 to 0.37 eV, or 14 to 27% of the species' change to the vacuum level. A line also depends on its structure: bonds 0.02 Å shorter moved one molecule's Hf 4f by 0.22 eV.", "substrate": {"about": "Its own lines are of a hole on one atom near the clean slab's middle, which is only 4 Å under its outermost atoms, moved by their initial-state shifts to the mean of that element's atoms there.", "binding_energy_eV": {"Si 2p3/2": {"r²SCAN": 104.67, "HSE06": 104.68, "PBEsol": 104.55}, "N 1s": {"r²SCAN": 400.42, "HSE06": 400.44, "PBEsol": 400.55}}, "standard_deviation_of_those_atoms'_levels_in_r²SCAN_eV": {"Si": 0.05, "N": 0.1}, "electronic_permittivity_in_the_slab's_middle_in_r²SCAN": 4.1, "change_of_the_vacuum_level_from_the_clean_face's_in_r²SCAN_eV": 0.18}, "lines": [{"line": "Si 2p3/2", "atom": "Si1", "which_is": "Si in C3H9Si, bonded to 3 C, and to N of the surface", "atoms_like_it_with_itself": 1, "bond_lengths_ang": {"C": [1.87, 1.87, 1.87], "surface N": [1.72]}, "height_over_the_clean_face's_outermost_heavy_atom_ang": 1.7, "binding_energy_eV": {"r²SCAN": 104.6, "HSE06": 104.61, "PBEsol": 104.57}, "shifts": [{"from": "the substrate's own line", "eV": {"r²SCAN": -0.07, "HSE06": -0.07, "PBEsol": 0.01}, "initial-state_part_in_r²SCAN_eV": -0.49, "final-state_part_in_r²SCAN_eV": 0.42}, {"from": "free SiMe3Cl's Si bonded to 3 C and Cl", "eV": {"r²SCAN": -2.32, "HSE06": -2.34, "PBEsol": -2.33}, "initial-state_part_in_r²SCAN_eV": -1.33, "final-state_part_in_r²SCAN_eV": -0.99}], "in_r²SCAN": {"bader_charge_without_and_with_the_hole_e": [2.89, 2.2], "species'_gain_of_bader_electrons_with_the_hole": 0.3, "correction_for_the_hole's_images_already_included_eV": 2.37}}, {"line": "C 1s", "atom": "C2", "which_is": "C in C3H9Si, bonded to 3 H and Si", "atoms_like_it_with_itself": 3, "bond_lengths_ang": {"H": [1.09, 1.09, 1.09], "Si": [1.87]}, "height_over_the_clean_face's_outermost_heavy_atom_ang": 2.5, "binding_energy_eV": {"r²SCAN": 288.44, "HSE06": 288.46, "PBEsol": 288.47}, "shifts": [{"from": "free SiMe3Cl's C bonded to 3 H and Si", "eV": {"r²SCAN": -1.71, "HSE06": -1.71, "PBEsol": -1.73}, "initial-state_part_in_r²SCAN_eV": -0.76, "final-state_part_in_r²SCAN_eV": -0.95}], "in_r²SCAN": {"bader_charge_without_and_with_the_hole_e": [-0.73, -1.39], "species'_gain_of_bader_electrons_with_the_hole": 0.1, "range_of_the_like_atoms'_initial-state_shifts_from_this_one_eV": [-0.11, 0.09], "correction_for_the_hole's_images_already_included_eV": 2.46}}, {"line": "N 1s", "atom": "N3", "which_is": "surface N bonded to H and Si, and to Si of the species", "atoms_like_it_with_itself": 1, "bond_lengths_ang": {"H": [1.03], "Si": [1.72], "species Si": [1.72]}, "hydrogen_bonds": ["accepted from N, 2.39 Å from the H", "donated to N, 1.91 Å from the H"], "height_over_the_clean_face's_outermost_heavy_atom_ang": 0.0, "binding_energy_eV": {"r²SCAN": 401.05, "HSE06": 401.06, "PBEsol": 401.13}, "shifts": [{"from": "the substrate's own line", "eV": {"r²SCAN": 0.63, "HSE06": 0.62, "PBEsol": 0.58}, "initial-state_part_in_r²SCAN_eV": 0.22, "final-state_part_in_r²SCAN_eV": 0.41}], "in_r²SCAN": {"bader_charge_without_and_with_the_hole_e": [-2.04, -1.6], "correction_for_the_hole's_images_already_included_eV": 2.15}}], "agreement_of_the_functionals": {"shifts_whose_sign_they_agree_on": 3, "shifts_whose_sign_they_disagree_on": 0, "other_shifts_within_0.1_eV_of_zero_in_one_or_more": 1, "their_mean_span": "0.05 eV, or 4% of the shifts' mean size"}, "clean_face's_top_atoms'_binding_energies_in_r²SCAN_eV": ["N bonded to 2 H and Si, 0.0 Å deep: 402.16", "Si bonded to 4 N, 1.4 Å deep: 104.83", "N bonded to H and 2 Si, 1.5 Å deep: 400.95", "N bonded to 3 Si, 1.2 Å deep: 400.59", "Si bonded to 4 N, 2.9 Å deep: 104.71", "N bonded to 3 Si, 2.9 Å deep: 400.64"], "structure": {"about": "In Å, with z along the outward normal. The atoms with lines are numbered, and the rest of the species and the slab's nearest atoms follow.", "cell_ang": [[13.158, 0.0, 0.0], [-6.579, 11.395, 0.0], [0.0, 0.0, 22.0]], "atoms": ["Si1 0.00 0.00 0.00", "C2 -0.62 -1.57 0.81", "N3 -0.25 -0.19 -1.69", "H -1.69 -1.72 0.62", "H -0.09 -2.44 0.39", "H -0.46 -1.57 1.89", "C -0.90 1.48 0.72", "H -1.95 1.52 0.40", "H -0.88 1.43 1.81", "H -0.42 2.41 0.43", "C 1.81 0.19 0.45", "H 1.94 0.25 1.53", "H 2.39 -0.66 0.08", "H 2.24 1.10 0.01", "H -0.38 -1.17 -1.94", "Si -0.70 0.74 -3.07", "H -1.66 3.40 -0.83", "H 3.85 0.57 -1.55", "H 1.64 3.20 -0.83", "H 1.95 0.34 -2.48", "H -1.58 -4.16 -0.83", "H 5.00 -0.40 -0.83", "N -0.03 2.32 -2.90", "N 4.51 -0.18 -1.69", "N -0.02 -2.58 -3.18", "H 0.76 -2.68 -2.54", "N -0.28 -0.10 -4.54", "N -2.39 0.97 -3.17", "H -2.74 -3.23 -1.57", "N 2.11 3.46 -1.68", "N -2.10 3.65 -1.70", "H 1.69 -4.48 -0.83", "H -3.46 -0.15 -1.56", "H -2.73 1.64 -2.49", "H 3.09 3.67 -1.53", "N 2.33 0.98 -3.17", "N -2.08 -3.98 -1.69", "Si 0.45 -1.67 -4.56"]}, "run_times": ["the ground state of a slab in VASP, in PBEsol and then r²SCAN and then HSE06, with its answer to a field (171 atoms): 1,744 s on 16 vCPUs (AMD EPYC).", "a core hole of a slab in VASP, in PBEsol and then r²SCAN and then HSE06, 3 runs (171 atoms): 704 to 1,550 s each on 16 vCPUs (AMD EPYC, Intel Xeon)."]}